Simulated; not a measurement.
{"formula": "VO2Te", "space_group": "C2/m", "property": "magnetic ground state among collinear orders", "method": {"name": "r²SCAN+U+rVV10 (U = 1 eV on V)", "program": "dft", "known_error": "On oxides and halides with a U in our tests, it told rightly whether a magnet has a net moment or is an antiferromagnet in 158 of 184, missed measured ordered moments by 0.3 μB on average, and gave an order to 10 of 11 that really have none. Its competing phases and elements may have used any of our builds. Put on one zero, their energies agreed within 0.13 meV per atom in nine of ten, but about one magnetic run in fifty ended in another state."}, "notes": ["The moments are spins alone, and a site's is that within a sphere whose radius is about 0.4 of its atom's shortest bond.", "The values with spin–orbit coupling rest on a further run, with no atom moved and the spins started along c. All the others leave it out.", "The polarisation is averaged over about 0.1 eV.", "Moments that are too large can reverse the polarisation's sign, as they do in iron.", "A U can give moments to a compound with one d electron that really has none, as it does the metal SrVO₃, and VO₂, whose ions really pair.", "With a U, an order of the d orbitals can distort a crystal far more than it really does."], "caution": "Some of these results are doubtful; see the notes after them.", "structure": {"cell": {"a": 4.973, "b": 3.13, "c": 8.602, "beta": 106.71}, "sites": [["V", "2a", 0, 0, 0], ["O", "4i", 0.2698, 0, 0.8871], ["Te", "2d", 0, 0.5, 0.5]], "relaxed_in": "r²SCAN+U+rVV10 (U = 1 eV on V)", "starting_structure": "a calculated one from the Alexandria database"}, "values": {"magnetic_order": "ferromagnetic", "kind_of_order_is_decided_in_this_method": false, "net_moment_μB_per_formula_unit": 1.09, "magnetisation_T": 0.2, "site_moments_μB": {"V": 0.92, "O": -0.05}, "spin_polarisation_at_fermi_level_percent": 25, "with_spin_orbit": {"sizes_of_spin_moments_μB": {"V": 0.92}, "net_spin_moment_μB_per_formula_unit": 1.09}, "without_it_on_the_same_k_points": {"sizes_of_spin_moments_μB": {"V": 0.91}, "net_spin_moment_μB_per_formula_unit": 1.08}, "list_of_orders": [{"order": "spins opposed in none of the V–V pairs at 2.95 Å and all at 8.39 Å", "energy_meV_per_magnetic_atom": 0.0}, {"order": "spins opposed in none of the V–V pairs at 2.95 Å and half at 8.39 Å", "energy_meV_per_magnetic_atom": 0.0}, {"order": "parallel spins", "energy_meV_per_magnetic_atom": 0}, {"order": "spins opposed in half of the V–V pairs at 2.95 Å and none at 8.39 Å", "energy_meV_per_magnetic_atom": 23}, {"order": "spins opposed in all of the V–V pairs at 2.95 Å and all at 8.39 Å", "energy_meV_per_magnetic_atom": 32}]}, "ground_state": {"method": "r²SCAN+U+rVV10", "program": "dft", "energy_above_hull_meV_per_atom": 303}, "notes_on_the_results": {"notes": ["By their coarse meshes of k-points, the list's energies can be several meV off.", "The crystal's relaxation moved far from the starting structure.", "The crystal's relaxation began in space group R-3m with 4 atoms in the primitive cell, and didn't keep that symmetry.", "The magnetic order is undecided, since the lowest states are too close to rank with confidence. One of them has opposed spins and no net moment, and the values are for another.", "No state is clearly lower than this one, of those found from 12 collinear starts. The list's distances and energies, per V, are from rougher runs with fewer k-points, on the structure relaxed from parallel spins. With the two compared states relaxed and with the full k-points, the best other state lies 0.1 meV per V lower. That is so slight that parallel spins are shown by convention. The list leaves out further states, from +33 up.", "The electrons with a U may settle in several states, and this is the lowest that a search found in this cell. The orbitals with a U have less symmetry than the starting structure, and the atoms were free to follow. A run that starts from free atoms' orbitals, with high parallel spins, ends instead in another metallic state. That lies 17 meV per atom above the lowest state that a search of the orbitals finds, with both on a starting guess that a learned potential had relaxed and DFT hadn't.", "The crystal comes out as a metal with its U, which suits insulators: a U favours moments, and an order of charges or orbitals that would open a gap can be missed."]}}